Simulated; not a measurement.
{"formula": "Ca2SiS4", "space_group": "Pnma", "property": "point defect", "of": {"defect": "Al on Si's site"}, "method": {"name": "HSE06 supercell at one k-point, with the atoms held where r²SCAN left them after a search in PBEsol, and corrected for its size", "program": "VASP 6.6.1, with our DFT code for the band gap and the permittivities, and pydefect 0.10.1 for the correction", "known_error": "Only two deep acceptors' levels were checked, which were 0.06 and 0.13 eV deeper than measured; it binds localised holes less deeply than our study in r²SCAN, by up to 2 eV in the widest gaps."}, "notes": ["Charges from +1 to −1 were calculated, in a supercell of 56 atoms whose images lie 10.3 Å apart. There, at one mean-value k-point, away from Γ, VASP relaxed ten defect structures with PBEsol, and then, with r²SCAN, the best at each charge that the defect held. A relaxation stops, often at its first step in the second functional, once it is predicted to gain under 4 meV more in the first or 8 meV in the second, and that gain is counted. One that runs out of steps may have up to 50 meV left. The size correction (after Kumagai and Oba) uses a static permittivity of 7.5 to 8.0 by axis.", "This Al has no valence electron left to give once the defect's charge is −1, so at +1 the further holes are on the host's atoms. Only the nearest neighbours are listed, so longer bonds may be left out.", "The remaining notes are on the crystal's structure and ground state.", "The gap in r²SCAN is typically 20 to 30% too narrow, by our tests."], "caution": "Some of these results are doubtful; see the notes after them.", "values": {"host_band_gap_eV": 4.25, "stable_charges": null, "transition_levels": [{"charges": "+1/-1", "above_valence_band_eV": null, "below_conduction_band_eV": null}]}, "structure": {"cell": {"a": 13.585, "b": 8.19, "c": 6.218}, "sites": [["Ca", "4a", 0, 0, 0], ["Ca", "4c", 0.227, 0.25, 0.4828], ["Si", "4c", 0.4067, 0.25, 0.9055], ["S", "4c", 0.0532, 0.25, 0.7223], ["S", "4c", 0.4074, 0.25, 0.2455], ["S", "8d", 0.167, 0.5438, 0.2688]], "relaxed_in": "r²SCAN", "starting_structure": "a calculated one from the Materials Project"}, "ground_state": {"method": "r²SCAN", "program": "our DFT code", "energy_above_hull_meV_per_atom": 0, "magnetic_order": "none"}, "notes_on_the_results": {"notes": ["VASP then ran HSE06 on four of the defect's structures and on the perfect cell, with the atoms held. Those are the states that were stable in r²SCAN or might become so, and the hybrid hasn't tested any other charge. The valence-band top is the perfect cell's highest level, moved by r²SCAN's step from its k-point to the true top, and the gap of 4.3 eV is HSE06's by our DFT code.", "As the Fermi level rises through the gap, the defect's charge seems to go from +1 to −1. (+1/−1) isn't settled: at a charge of 0, the study in r²SCAN, with self-interaction taken out, traps its hole, and the hybrid binds it less than that study does, and by under 0.6 eV if at all, on a structure from that study. Whatever that state's energy, the charges +1 and −1 cross 0.68 eV above the valence-band top and 3.57 eV below the conduction-band bottom, so the acceptor level is at least that deep. The charge of +1 may not be stable at all, since the state at a charge of 0 may lie lower.", "Counting from the valence-band top, the study from r²SCAN's energies, in the same gap, has (+1/0) unsettled at 0.21 eV; (0/−1) at 0.92 eV. That study's energy at a charge of 0 isn't plain r²SCAN's, whose self-interaction tends to spread a carrier. The trapped hole's energy is taken from its orbital, as calculated in the same structure without that carrier.", "At a charge of −1, it has 4 S at 2.22 to 2.26 Å, where Si had 4 S at 2.11 to 2.14 Å. At a charge of +1, it has 4 S at 2.15 to 2.35 Å, where Si had 4 S at 2.11 to 2.14 Å, and lies 0.5 Å off the site, and one S atom has moved 0.9 Å off its site, and two S have formed a bond of 2.14 Å.", "With self-interaction taken out, the study in r²SCAN traps a hole 0.92 eV from the valence-band top, at a charge of 0. Methods can differ by half an eV or more on such a carrier, even on one structure.", "These further numbers aren't settled. A state at a charge of 0 isn't counted, since a carrier is bound less than in r²SCAN with its self-interaction taken out. If it is counted, then by HSE06's own states, at +1, 0 and −1, the metastable (0/−1) lies 0.49 eV above the valence-band top.", "HSE06 often makes so wide a gap too narrow, by a few tenths of an eV or, in the widest, by over 2 eV, so levels may lie further from one edge or both than is given, and one just inside the true gap may be missed.", "The remaining notes are on the crystal's structure and ground state.", "Learned potentials relaxed some other structures of this formula and put them higher, and DFT didn't calculate them, so one may still be lower."]}, "run_times": {"this_property": ["Our DFT code, r²SCAN single point (28 atoms, 18 k-points): 15 s on 4 vCPUs (Intel Xeon 6975P-C).", "Our DFT code, HSE06 single point with band energies (28 atoms, 8 k-points, bands at 1 k-point): 2.2 min on 16 vCPUs (AMD EPYC).", "Our DFT code, r²SCAN single point with band energies (28 atoms, 32 k-points, bands at 4 k-points): 11 s on 16 vCPUs (AMD EPYC).", "Our DFT code, r²SCAN DFPT Γ-point phonons, permittivity and Born charges with their ground state (28 atoms, 18 k-points, further k-points of its own for the field's response): 91 s on 16 vCPUs (AMD EPYC).", "pydefect, finite-size charge corrections, 18 runs: 2 to 3 s each on 4 vCPUs, summing to 38 s.", "Its runs, timed or not, include those on the perfect crystal, and the semilocal search for the defect's structures."]}}